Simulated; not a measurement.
{"formula": "Tl3CuZn2F9", "space_group": "C2/m", "property": "Bader charges", "method": {"name": "r²SCAN+U (U = 3 eV on Cu), with Bader's analysis of the density", "program": "our DFT code", "known_error": "In our tests on over 100 crystals, our DFT code's and VASP's mean charges of an element differed by 0.01 e in the median, and by about 0.3 e at most, in perchlorates, where our DFT code's match a calculation with all the electrons."}, "notes": ["A Bader charge is not an oxidation state: in a salt it's usually smaller, and in an alloy it also counts how the atoms share the space.", "Our own script averages the atoms' charges, and gives any maximum of the density on a bond between two like atoms of a non-metal or metalloid to those atoms.", "The values leave out spin–orbit coupling.", "The remaining notes are on the crystal's structure and ground state.", "In our tests on five chlorides and bromides, the gap in r²SCAN with a U was up to 1.5 eV too narrow. We have tested no fluoride, whose gap may be several eV too narrow.", "r²SCAN+U can choose the wrong magnetic order, or give one to a crystal that really has none.", "Where Cu is beyond divalent, the gap and the moments can be false: r²SCAN with a U gave both to LaCuO₃, whose films are paramagnetic metals (Wang et al., arXiv:2504.07369, 2025).", "With a U, an order of the d orbitals can distort a crystal far more than it really does."], "values": {"mean_charges_e": {"Tl": 0.89, "Cu": 1.44, "Zn": 1.52, "F": -0.79}, "mean_basin_volumes_Å3": {"Tl": 24.0, "Cu": 9.0, "Zn": 8.6, "F": 12.5}}, "structure": {"cell": {"a": 10.261, "b": 5.744, "c": 7.156, "beta": 92.5}, "sites": [["Tl", "2a", 0, 0, 0], ["Tl", "4i", 0.3291, 0, 0.6645], ["Cu", "2c", 0, 0, 0.5], ["Zn", "4i", 0.3373, 0, 0.1647], ["F", "2b", 0, 0.5, 0], ["F", "4e", 0.25, 0.25, 0], ["F", "4i", 0.1844, 0, 0.327], ["F", "8j", 0.0749, 0.2417, 0.6644]], "relaxed_in": "r²SCAN+U (U = 3 eV on Cu)", "starting_structure": "a calculated one from the Alexandria database"}, "ground_state": {"method": "r²SCAN+U", "program": "our DFT code", "energy_above_hull_meV_per_atom": 9, "magnetic_order": "antiferromagnetic"}, "notes_on_the_results": {"notes": ["The remaining notes are on the crystal's structure and ground state.", "The crystal's relaxation began in space group P-3m1 with 15 atoms in the primitive cell, and didn't keep that symmetry."]}, "run_times": {"this_property": ["Our DFT code, r²SCAN+U single point with Bader charges (30 atoms, 128 k-points, spin-polarised): 2.3 min on 16 vCPUs (Intel Xeon)."]}}